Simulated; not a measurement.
{"subject": "A step of wet etching: the Si–Si bond of SiH(SiH₃)F–SiH₃, attacked in water by ClO⁻, as an oxidant, with 3 further water molecules", "context": "The cluster is a free molecule that stands for one site of silicon, with no lattice to hold it. The etchant is met in alkaline hypochlorite. Clusters and etchants are crossed systematically, so this needn't be a workable etch, and one step's rate isn't a film's etch rate.", "cluster_smiles": "F[SiH:1]([SiH3])[SiH3:2]", "etchant_smiles": "[O-:3][Cl:4]", "numbered_atoms": "1 is the centre, 2 leaves it, and 3 or an atom like it attacks, and parts from 4. Protons on N, O, S and halogens are free to move, so the names are of the starting forms.", "total_charge": -1, "method": {"search": "A learned potential (OrbMol-v2), with a correction for the solvent that we fitted to DFT, searched at random for the complexes, intermediates and saddles, with protons passing directly or by way of the other molecules. It kept only paths on which the named etchant breaks the named bond, though a water may bind the centre too, and which leave the cluster's other bonds whole. So an attack by another of the molecules, on another bond or on a capping group may be faster. Most of that search ran on a quicker network that we taught to copy the potential, which then refined the lowest. All structures are closed shells, so no path by way of radicals, or of the solid's own electrons and holes, was searched.", "structures_and_vibrations": "B3LYP-D4 in PySCF, in a C-PCM continuum of water with SMD's radii (but at least 2 Å for metals), then converged the lowest candidates, followed each saddle downhill to both its ends by relaxations in short steps, and gave the vibrations, by differences of its forces. Its basis is def2-SVP on H to F, and def2-TZVP on heavier atoms without the main groups' f functions, with diffuse functions on N, chalcogens and halogens. Every structure, vibration and energy here is from DFT or beyond. ", "energies": "Final energies are single points by PySCF, in the def2-TZVPD basis with density fitting, in SMD's continuum of water at 25 °C, with SMD18's radii for Br and I and at least 2 Å for each metal. Elements past Kr have def2's scalar-relativistic core potentials, and there is no other relativity, no spin–orbit coupling and no counterpoise correction. The second continuum is C-PCM, with 1.2 times the van der Waals radii (1.32 Å for H, and at least 2.4 Å for metals) and no surface tensions. The values in a vacuum are on the same structures. There most ions with two or more negative charges don't bind their last electrons, which only the basis holds in. CCSD(T) is a composite estimate of its basis limit in a vacuum, with ωB97M-V's solvation energy added: Hartree–Fock in quadruple zeta, MP2's correlation extrapolated from triple and quadruple zeta (both by PySCF), and Psi4's DLPNO-CCSD(T) less its local MP2 in triple zeta, with its normal cut-offs, but for a tight one on pairs and looser ones on triples. The bases are jun-cc-pV(n+d)Z for H, B to F and Al to Cl, cc-pwCVnZ for the d block, and aug-cc-pwCVnZ less its highest diffuse shell for the heavier p block, with core potentials from Cu on. The d block's outer cores and the heavier p block's d shells are correlated, and other cores are frozen. On 14 small reactions of ours, the local approximation was 0.014 eV (0.6% of their mean size) from canonical CCSD(T) on average, and at most 0.04 eV (3%), and bound every complex a little too weakly.", "charges_and_bond_orders": "Charges, Wiberg's bond orders (both in intrinsic atomic orbitals) and frontier levels are ωB97M-V's in SMD. Atoms are numbered by their lines in that point's own structure, and angles are in degrees.", "free_energies": "A free energy adds to each method's energy the zero-point and thermal terms of a rigid rotor and harmonic oscillator, with Grimme's free-rotor entropy for soft modes, at 1 mol/L. Each state is the lowest arrangement that was found for it, with no symmetry number or entropy of conformers, so values are for one bond. Changes of conformer and of hydrogen bonds, the moves of protons away from an intermediate's centre or within the reactants' and products' complexes, and a metal's uptake of water are all taken to be fast.", "barriers_and_rates": "The barrier is the largest rise in free energy along the path, from the separate reactants, their complex, or any intermediate that is reached before that rise's top. B3LYP-D4, with estimated thermal terms, judges which minima off the path are so reached. But where such a minimum seemed deep enough to raise the barrier, and its way in lay within about 30 kJ/mol of that top, ωB97M-V at 25 °C settles it for all methods. Every method's barrier is along the path that is lowest by ωB97M-V, which needn't be its own lowest. Rates are Eyring's, with no tunnelling or recrossing. The continuum is that of pure water at 25 °C at every temperature, which is a rough stand-in for a hot or concentrated bath, and its own entropy is counted in the energy. Bringing molecules together costs a gas's entropy here, so a barrier from the separate reactants probably grows too fast with temperature, by roughly 15 kJ/mol in 100 K, and these rates give no reliable activation energy."}, "known_errors": "These calculations missed their check against measurements, in every method. On 31 measured rates of molecules in water, ωB97M-V's barriers are 13 kJ/mol (17%) off on average, which is over a hundredfold in rate. It orders 49 of 53 clearly different pairs of molecules' rates rightly, but its differences are about as far off as the measured ones are large. Against 19 etch rates of Si, Ge and their compounds, each taken as one site's barrier, it's 27 kJ/mol (30%) off, and orders only 16 of 21 clear pairs rightly, so it doesn't predict selectivities. Its 22 activation energies are 30 kJ/mol (51%) too low on average. No molecule tested an oxidation, fluoride's attack on Si, or any bond of Si or Ge but Si–O, and nothing tested HfO₂, ZrO₂, a low-k film or any III–V compound but AlN. For Si–Si and Si–H bonds, ωB97M-V's barriers are 4 kJ/mol (5%) off on average against five etch rates of silicon, in baths with no oxidant. The products' complex is the lowest oxidised form that was found, which may lie further steps beyond the last saddle. The search sought only the transfer of the oxidant's O, and not of its Cl, which may be much faster. In our own tests, three new searches in place of the one, with an earlier and less thorough way of following them up, moved 102 barriers by 4 kJ/mol (6%) on average, 13 of them by over 10, and by at most 26. Converging and vibrating the structures again in a triple-zeta basis on every atom moved 21 smaller cases' barriers by 1.2 kJ/mol (1.4%) on average, and by at most 4. The forces leave out the grid's response. Adding it, on a finer grid, moved 34 structures' free energies by 0.3 kJ/mol on average (0.4% of a typical barrier), and by at most 3.", "separate_reactants": {"about": "The zero of every level is the cluster alone at 1 mol/L, and the etchant together with its waters at 1 mol/L, each in the continuum.", "cluster": {"centre": "Si2", "centre's_charge": 0.74, "centre's_neighbours": [{"atoms": "Si2–Si4", "group": "SiH₃, which leaves", "length_ang": 2.352, "bond_order": 0.97, "charge": 0.37}, {"atoms": "Si2–F1", "group": "F", "length_ang": 1.648, "bond_order": 0.59, "charge": -0.6, "hydrogen_bonds_accepted": 0, "angle_from_the_leaving_atom": 108}, {"atoms": "Si2–Si3", "group": "SiH₃", "length_ang": 2.352, "bond_order": 0.97, "charge": 0.37, "angle_from_the_leaving_atom": 114}, {"atoms": "Si2–H5", "group": "H", "length_ang": 1.486, "bond_order": 0.92, "charge": -0.14, "angle_from_the_leaving_atom": 110}], "highest_filled_eV": -9.706, "lowest_empty_eV": 0.716}, "etchant_with_its_waters": {"molecules": "OCl⁻ + 3 H₂O", "highest_filled_eV": -9.177, "imaginary_modes_counted_as_real_per_cm": ["35i"]}}, "mechanism": "oxidation in several steps", "lowest_path_found": [{"point": "the reactants' complex", "molecules": "Si₃H₇F + OCl⁻ + 3 H₂O", "free_energy_at_25_C_kJ_per_mol": {"ωB97M-V": 19.4, "PBE0-D3(BJ)": 23.3, "r²SCAN-D4": 21.5, "LC-ωPBE-D3(BJ)": 21.9, "CCSD(T)": 27.3, "ωB97M-V in C-PCM": 20.0}, "energy_without_thermal_terms_by_ωB97M-V_kJ_per_mol": -39.4, "centre": "Si2", "centre's_charge": 0.73, "centre's_neighbours": [{"atoms": "Si2–Si4", "group": "SiH₃, which leaves", "length_ang": 2.347, "bond_order": 0.97, "charge": 0.37}, {"atoms": "Si2–F1", "group": "F", "length_ang": 1.682, "bond_order": 0.53, "charge": -0.63, "hydrogen_bonds_accepted": 0, "angle_from_the_leaving_atom": 103}, {"atoms": "Si2–Si3", "group": "SiH₃", "length_ang": 2.346, "bond_order": 0.97, "charge": 0.38, "angle_from_the_leaving_atom": 117}, {"atoms": "Si2–H10", "group": "H", "length_ang": 1.481, "bond_order": 0.92, "charge": -0.15, "angle_from_the_leaving_atom": 115}], "imaginary_modes_counted_as_real_per_cm": ["7i"]}, {"point": "held point 1", "what": "No lower saddle was found for this part, in which Si2–O5 forms. In its place this is the structure relaxed with Si4–O5 held apart, from which DFT falls to this part's other end when it's let go. But that descent doesn't close the held bond, and stops with those atoms still 2.94 Å apart.", "force_left_on_that_bond_eV_per_ang": 0.14, "free_energy_at_25_C_kJ_per_mol": {"ωB97M-V": 34.5, "PBE0-D3(BJ)": 37.4, "r²SCAN-D4": 34.5, "LC-ωPBE-D3(BJ)": 40.1, "CCSD(T)": 39.6, "ωB97M-V in C-PCM": 32.1}, "energy_without_thermal_terms_by_ωB97M-V_kJ_per_mol": -33.4, "centre": "Si2", "centre's_charge": 0.72, "centre's_neighbours": [{"atoms": "Si2–Si4", "group": "SiH₃, which leaves", "length_ang": 2.365, "bond_order": 0.97, "charge": 0.36}, {"atoms": "Si2–F1", "group": "F", "length_ang": 1.665, "bond_order": 0.56, "charge": -0.61, "hydrogen_bonds_accepted": 0, "angle_from_the_leaving_atom": 102}, {"atoms": "Si2–Si3", "group": "SiH₃", "length_ang": 2.339, "bond_order": 0.97, "charge": 0.39, "angle_from_the_leaving_atom": 114}, {"atoms": "Si2–H10", "group": "H", "length_ang": 1.48, "bond_order": 0.92, "charge": -0.14, "angle_from_the_leaving_atom": 112}], "other_changing_bonds": [{"atoms": "Si4–O5", "length_ang": 4.165, "bond_order": 0}]}, {"point": "intermediate 1", "what": "an adduct", "molecules": "Si₃H₇OClF⁻ + 3 H₂O", "free_energy_at_25_C_kJ_per_mol": {"ωB97M-V": -5.3, "PBE0-D3(BJ)": 2.0, "r²SCAN-D4": -3.7, "LC-ωPBE-D3(BJ)": 1.1, "CCSD(T)": 1.9, "ωB97M-V in C-PCM": -7.7}, "energy_without_thermal_terms_by_ωB97M-V_kJ_per_mol": -74.2, "centre": "Si2", "centre's_charge": 0.75, "centre's_neighbours": [{"atoms": "Si2–Si4", "group": "SiH₃, which leaves", "length_ang": 2.364, "bond_order": 0.93, "charge": 0.33}, {"atoms": "Si2–F1", "group": "F", "length_ang": 1.764, "bond_order": 0.42, "charge": -0.67, "hydrogen_bonds_accepted": 0, "angle_from_the_leaving_atom": 89}, {"atoms": "Si2–Si3", "group": "SiH₃", "length_ang": 2.355, "bond_order": 0.95, "charge": 0.33, "angle_from_the_leaving_atom": 119}, {"atoms": "Si2–O5", "group": "O(Cl)", "length_ang": 1.939, "bond_order": 0.4, "charge": -0.7, "hydrogen_bonds_accepted": 2, "angle_from_the_leaving_atom": 86}, {"atoms": "Si2–H10", "group": "H", "length_ang": 1.487, "bond_order": 0.9, "charge": -0.17, "angle_from_the_leaving_atom": 122}]}, {"point": "saddle 1", "what": "Between the two ends of its descents, Si4–O5 forms, Si2–Si4 breaks and O5–Cl6 breaks.", "unstable_mode_per_cm": "401i", "that_mode_mostly_changes": ["O5–Cl6", "Si4–O5"], "free_energy_at_25_C_kJ_per_mol": {"ωB97M-V": 33.2, "PBE0-D3(BJ)": 25.9, "r²SCAN-D4": -2.4, "LC-ωPBE-D3(BJ)": 59.6, "CCSD(T)": 31.8, "ωB97M-V in C-PCM": 30.0}, "energy_without_thermal_terms_by_ωB97M-V_kJ_per_mol": -34.8, "centre": "Si2", "centre's_charge": 0.89, "centre's_neighbours": [{"atoms": "Si2–Si4", "group": "SiH₃, which leaves", "length_ang": 2.456, "bond_order": 0.7, "charge": 0.36}, {"atoms": "Si2–F1", "group": "F", "length_ang": 1.741, "bond_order": 0.44, "charge": -0.65, "hydrogen_bonds_accepted": 0, "angle_from_the_leaving_atom": 85}, {"atoms": "Si2–Si3", "group": "SiH₃", "length_ang": 2.351, "bond_order": 0.94, "charge": 0.32, "angle_from_the_leaving_atom": 116}, {"atoms": "Si2–O5", "group": "O(Cl)", "length_ang": 1.774, "bond_order": 0.55, "charge": -0.67, "hydrogen_bonds_accepted": 2, "angle_from_the_leaving_atom": 73}, {"atoms": "Si2–H10", "group": "H", "length_ang": 1.488, "bond_order": 0.89, "charge": -0.18, "angle_from_the_leaving_atom": 127}], "other_changing_bonds": [{"atoms": "Si4–O5", "length_ang": 2.582, "bond_order": 0.15}, {"atoms": "O5–Cl6", "length_ang": 1.931, "bond_order": 0.75}]}, {"point": "the products' complex", "molecules": "Si₃H₇OF + Cl⁻ + 3 H₂O", "free_energy_at_25_C_kJ_per_mol": {"ωB97M-V": -494.4, "PBE0-D3(BJ)": -463.3, "r²SCAN-D4": -476.9, "LC-ωPBE-D3(BJ)": -480.5, "CCSD(T)": -491.0, "ωB97M-V in C-PCM": -500.9}, "energy_without_thermal_terms_by_ωB97M-V_kJ_per_mol": -570.2, "centre": "Si2", "centre's_charge": 1.26, "centre's_neighbours": [{"atoms": "Si2–Si4", "group": "SiH₃(O), which leaves", "length_ang": 3.159, "bond_order": 0, "charge": 1.03}, {"atoms": "Si2–F1", "group": "F", "length_ang": 1.647, "bond_order": 0.57, "charge": -0.61, "hydrogen_bonds_accepted": 0}, {"atoms": "Si2–Si3", "group": "SiH₃", "length_ang": 2.345, "bond_order": 0.94, "charge": 0.33}, {"atoms": "Si2–O5", "group": "O(Si)", "length_ang": 1.634, "bond_order": 0.74, "charge": -1.01, "hydrogen_bonds_accepted": 0}, {"atoms": "Si2–H10", "group": "H", "length_ang": 1.473, "bond_order": 0.87, "charge": -0.19}]}], "barrier": {"at_25_C_kJ_per_mol": {"ωB97M-V": 38.5, "PBE0-D3(BJ)": 37.4, "r²SCAN-D4": 34.5, "LC-ωPBE-D3(BJ)": 59.6, "CCSD(T)": 39.6, "ωB97M-V in C-PCM": 37.7}, "range_over_the_methods_kJ_per_mol": 25.1, "that_range_as_percent_of_ωB97M-V's_barrier": 65, "by_ωB97M-V_it_runs": "from intermediate 1 to saddle 1", "its_parts_by_ωB97M-V_kJ_per_mol": {"energy_in_a_vacuum": 44.9, "the_continuum": -5.6, "zero_point_energy": -2.1, "thermal_enthalpy": -0.9, "minus_T_times_entropy": 2.2}, "the_same_rise_by_the_structures'_B3LYP-D4_kJ_per_mol": 13.8}, "rates": [{"celsius": 25, "barrier_by_ωB97M-V_kJ_per_mol": 38.5, "log10_of_the_rate_per_second_with_1_mol_per_L_of_etchant": {"ωB97M-V": 6.0, "PBE0-D3(BJ)": 6.2, "r²SCAN-D4": 6.8, "LC-ωPBE-D3(BJ)": 2.4, "CCSD(T)": 5.9, "ωB97M-V in C-PCM": 6.2}}, {"celsius": 80, "barrier_by_ωB97M-V_kJ_per_mol": 45.4, "log10_of_the_rate_per_second_with_1_mol_per_L_of_etchant": {"ωB97M-V": 6.2, "PBE0-D3(BJ)": 5.7, "r²SCAN-D4": 6.2, "LC-ωPBE-D3(BJ)": 2.5, "CCSD(T)": 5.4, "ωB97M-V in C-PCM": 6.5}}], "other_minima": [{"point": "intermediate 2", "what": "an adduct", "molecules": "Si₃H₈OF⁻ + HOCl + 2 H₂O", "free_energy_at_25_C_kJ_per_mol": {"ωB97M-V": 24.3, "PBE0-D3(BJ)": 28.2, "r²SCAN-D4": 24.2, "LC-ωPBE-D3(BJ)": 26.4, "CCSD(T)": 37.6, "ωB97M-V in C-PCM": 18.6}, "energy_without_thermal_terms_by_ωB97M-V_kJ_per_mol": -43.0, "centre": "Si2", "centre's_charge": 0.78, "centre's_neighbours": [{"atoms": "Si2–Si4", "group": "SiH₃, which leaves", "length_ang": 2.357, "bond_order": 0.94, "charge": 0.33}, {"atoms": "Si2–F1", "group": "F", "length_ang": 1.822, "bond_order": 0.38, "charge": -0.7, "hydrogen_bonds_accepted": 0, "angle_from_the_leaving_atom": 87}, {"atoms": "Si2–Si3", "group": "SiH₃", "length_ang": 2.358, "bond_order": 0.94, "charge": 0.31, "angle_from_the_leaving_atom": 118}, {"atoms": "Si2–O7", "group": "OH", "length_ang": 1.856, "bond_order": 0.47, "charge": -0.86, "hydrogen_bonds_accepted": 1, "angle_from_the_leaving_atom": 94}, {"atoms": "Si2–H10", "group": "H", "length_ang": 1.488, "bond_order": 0.9, "charge": -0.18, "angle_from_the_leaving_atom": 121}]}, {"point": "intermediate 3", "what": "an adduct", "molecules": "Si₃H₉OF + OCl⁻ + 2 H₂O", "free_energy_at_25_C_kJ_per_mol": {"ωB97M-V": 29.4, "PBE0-D3(BJ)": 33.0, "r²SCAN-D4": 29.1, "LC-ωPBE-D3(BJ)": 32.0, "CCSD(T)": 42.4, "ωB97M-V in C-PCM": 25.0}, "energy_without_thermal_terms_by_ωB97M-V_kJ_per_mol": -46.1, "centre": "Si2", "centre's_charge": 0.74, "centre's_neighbours": [{"atoms": "Si2–Si4", "group": "SiH₃, which leaves", "length_ang": 2.352, "bond_order": 0.96, "charge": 0.34}, {"atoms": "Si2–F1", "group": "F", "length_ang": 1.758, "bond_order": 0.43, "charge": -0.67, "hydrogen_bonds_accepted": 0, "angle_from_the_leaving_atom": 91}, {"atoms": "Si2–Si3", "group": "SiH₃", "length_ang": 2.35, "bond_order": 0.96, "charge": 0.35, "angle_from_the_leaving_atom": 122}, {"atoms": "Si2–O7", "group": "OH₂", "length_ang": 2.04, "bond_order": 0.34, "charge": -0.76, "hydrogen_bonds_accepted": 0, "angle_from_the_leaving_atom": 93}, {"atoms": "Si2–H10", "group": "H", "length_ang": 1.484, "bond_order": 0.91, "charge": -0.17, "angle_from_the_leaving_atom": 118}]}], "ways_into_side_wells": [{"from": "the reactants' complex", "to": "intermediate 2", "point": "saddle 2", "what": "Between the two ends of its descents, Si2–O9 forms and H22 moves from O9 to O5.", "unstable_mode_per_cm": "518i", "that_mode_mostly_changes": ["O5–H22", "O9–H22"], "free_energy_at_25_C_kJ_per_mol": {"ωB97M-V": 28.2, "PBE0-D3(BJ)": 30.0, "r²SCAN-D4": 25.3, "LC-ωPBE-D3(BJ)": 29.0, "CCSD(T)": 40.2, "ωB97M-V in C-PCM": 24.7}, "energy_without_thermal_terms_by_ωB97M-V_kJ_per_mol": -34.7, "centre": "Si2", "centre's_charge": 0.74, "centre's_neighbours": [{"atoms": "Si2–Si4", "group": "SiH₃, which leaves", "length_ang": 2.351, "bond_order": 0.96, "charge": 0.34}, {"atoms": "Si2–F1", "group": "F", "length_ang": 1.747, "bond_order": 0.44, "charge": -0.67, "hydrogen_bonds_accepted": 0, "angle_from_the_leaving_atom": 96}, {"atoms": "Si2–Si3", "group": "SiH₃", "length_ang": 2.352, "bond_order": 0.96, "charge": 0.34, "angle_from_the_leaving_atom": 119}, {"atoms": "Si2–O9", "group": "OH₂", "length_ang": 2.045, "bond_order": 0.33, "charge": -0.78, "hydrogen_bonds_accepted": 1, "angle_from_the_leaving_atom": 87}, {"atoms": "Si2–H10", "group": "H", "length_ang": 1.484, "bond_order": 0.91, "charge": -0.16, "angle_from_the_leaving_atom": 119}], "other_changing_bonds": [{"atoms": "O5–H22", "length_ang": 1.232, "bond_order": 0.41}, {"atoms": "O9–H22", "length_ang": 1.187, "bond_order": 0.45}]}, {"from": "intermediate 2", "to": "intermediate 3", "point": "saddle 3", "what": "Between the two ends of its descents, H21 moves from O5 to O9.", "unstable_mode_per_cm": "293i", "that_mode_mostly_changes": ["O9–H21", "O5–H21"], "free_energy_at_25_C_kJ_per_mol": {"ωB97M-V": 23.1, "PBE0-D3(BJ)": 26.9, "r²SCAN-D4": 22.2, "LC-ωPBE-D3(BJ)": 24.5, "CCSD(T)": 37.1, "ωB97M-V in C-PCM": 17.6}, "energy_without_thermal_terms_by_ωB97M-V_kJ_per_mol": -43.9, "note": "By ωB97M-V, with the thermal terms, it lies under a neighbouring minimum, and so is no barrier from that side.", "centre": "Si2", "centre's_charge": 0.77, "centre's_neighbours": [{"atoms": "Si2–Si4", "group": "SiH₃, which leaves", "length_ang": 2.352, "bond_order": 0.95, "charge": 0.33}, {"atoms": "Si2–F1", "group": "F", "length_ang": 1.815, "bond_order": 0.38, "charge": -0.69, "hydrogen_bonds_accepted": 0, "angle_from_the_leaving_atom": 87}, {"atoms": "Si2–Si3", "group": "SiH₃", "length_ang": 2.357, "bond_order": 0.95, "charge": 0.32, "angle_from_the_leaving_atom": 121}, {"atoms": "Si2–O9", "group": "OH", "length_ang": 1.878, "bond_order": 0.45, "charge": -0.84, "hydrogen_bonds_accepted": 1, "angle_from_the_leaving_atom": 92}, {"atoms": "Si2–H10", "group": "H", "length_ang": 1.49, "bond_order": 0.9, "charge": -0.18, "angle_from_the_leaving_atom": 121}], "other_changing_bonds": [{"atoms": "O5–H21", "length_ang": 1.15, "bond_order": 0.49}, {"atoms": "O9–H21", "length_ang": 1.276, "bond_order": 0.37}]}], "net_reaction": {"about": "That bond's reaction with the neutral reagent, between separate molecules in the continuum with no explicit water, each at 1 mol/L but for water, which is pure. The path's own products may differ from these, as by taking up water. Against eight measured equilibria, ωB97M-V's net reactions are 28 kJ/mol (109%) too favourable for the four in which HF replaces a borate's OH, and 6 (47%) off on average for the rest.", "smiles": "F[SiH]([SiH3])[SiH3] + OCl >> Cl + F[SiH]([SiH3])O[SiH3]", "free_energy_at_25_C_kJ_per_mol": {"ωB97M-V": -442.7, "PBE0-D3(BJ)": -417.3, "r²SCAN-D4": -433.6, "LC-ωPBE-D3(BJ)": -435.6, "CCSD(T)": -446.7, "ωB97M-V in C-PCM": -447.8}, "energy_without_thermal_terms_by_ωB97M-V_kJ_per_mol": -449.9}, "other_saddles_or_held_points": {"about": "These are the structures' own B3LYP-D4 energies, with no thermal terms, above the reactants' complex. None is on the paths above.", "list": [{"between": ["the reactants' complex", "intermediate 3"], "is_a_saddle": false, "energy_kJ_per_mol": 12.9, "changing_bonds_ang": ["Si–O 3.37"]}, {"between": ["intermediate 3", "intermediate 1"], "is_a_saddle": true, "energy_kJ_per_mol": 17.0, "changing_bonds_ang": ["Si–O 2.94"]}, {"between": ["the reactants' complex", "the products' complex"], "is_a_saddle": true, "energy_kJ_per_mol": 17.3, "changing_bonds_ang": ["Si–Si 2.35", "Si–O 2.53", "Si–O 2.96"]}]}, "starts_in_the_search": 8836, "series": ["Si(SiH₃)–SiH₃, with H or F on the centre, in which what changes is the number of F groups on the centre", "SiH(SiH₃)F–SiH₃ with each etchant"], "structures_ang": {"the separate cluster": ["F -0.343 1.756 -1.430", "Si 0.253 0.349 -0.811", "Si -1.535 -1.158 -0.560", "Si 1.355 0.847 1.206", "H 1.220 -0.153 -1.822", "H -0.989 -2.445 -0.057", "H -2.519 -0.628 0.420", "H -2.216 -1.387 -1.861", "H 1.949 -0.410 1.734", "H 0.391 1.387 2.200", "H 2.435 1.843 0.982"], "the reactants' complex": ["F -3.023 1.731 -1.603", "Si -1.801 0.600 -1.362", "Si 0.081 1.645 -2.295", "Si -1.806 0.296 0.965", "O 1.780 -0.990 0.681", "Cl 3.199 -1.736 0.111", "O -0.041 -1.127 -1.159", "O 2.400 1.439 1.598", "O 0.681 -2.567 2.535", "H -2.339 -0.540 -2.139", "H 0.477 0.988 -3.569", "H -0.202 3.078 -2.591", "H 1.234 1.591 -1.361", "H -2.904 1.072 1.607", "H -1.987 -1.137 1.324", "H -0.522 0.760 1.550", "H -0.440 -2.005 -1.073", "H 0.681 -1.083 -0.447", "H 2.167 0.532 1.249", "H 1.544 1.875 1.716", "H 1.093 -1.978 1.842", "H -0.273 -2.444 2.421"], "held point 1": ["F -1.255 -3.726 0.872", "Si -0.787 -2.138 0.700", "Si -0.404 -1.777 -1.579", "Si 1.172 -2.037 2.021", "O -0.927 0.593 -0.434", "Cl -2.582 0.963 -0.419", "O 1.094 3.787 -0.230", "O 0.110 1.899 1.614", "O 0.179 2.110 -2.299", "H -1.911 -1.387 1.301", "H -1.575 -1.290 -2.346", "H 0.808 -0.956 -1.811", "H -0.079 -3.124 -2.155", "H 1.763 -0.673 2.035", "H 0.874 -2.441 3.422", "H 2.181 -2.979 1.466", "H 0.805 3.195 0.501", "H 0.808 3.296 -1.032", "H -0.285 1.352 0.867", "H 0.820 1.349 1.977", "H -0.276 1.510 -1.631", "H -0.535 2.475 -2.841"], "intermediate 1": ["F -1.814 -0.869 2.830", "Si -0.682 -0.887 1.477", "Si -2.214 -2.089 0.151", "Si -0.741 1.476 1.440", "O 0.617 -0.730 0.046", "Cl 1.314 -2.209 -0.484", "O 2.920 0.812 0.151", "O 2.242 1.880 -2.384", "O -0.249 0.553 -2.241", "H 0.328 -1.645 2.261", "H -1.853 -2.185 -1.289", "H -2.404 -3.482 0.653", "H -3.551 -1.432 0.225", "H -0.309 2.004 2.766", "H 0.084 2.152 0.405", "H -2.152 1.916 1.240", "H 2.082 0.294 0.208", "H 2.847 1.480 0.850", "H 1.358 1.457 -2.447", "H 2.569 1.578 -1.508", "H -0.410 -0.124 -2.914", "H 0.018 0.051 -1.434"], "saddle 1": ["F 0.882 0.015 -3.384", "Si 1.107 0.267 -1.676", "Si 0.668 2.575 -1.757", "Si -0.854 -1.194 -1.440", "O 0.917 -0.059 0.058", "Cl 2.242 0.685 1.249", "O 0.781 -2.518 1.569", "O -1.133 0.957 1.706", "O -1.283 -1.408 3.136", "H 2.536 -0.142 -1.742", "H 1.581 3.283 -2.701", "H 0.775 3.250 -0.435", "H -0.719 2.805 -2.255", "H -1.839 -0.661 -2.423", "H -1.560 -1.352 -0.148", "H -0.421 -2.543 -1.898", "H 0.938 -1.738 1.001", "H -0.452 0.657 1.064", "H -1.937 1.080 1.178", "H -1.280 -0.530 2.682", "H -1.013 -1.218 4.047", "H 0.064 -2.213 2.168"], "the products' complex": ["F -2.626 1.490 -0.555", "Si -1.393 0.556 0.010", "Si -2.276 -1.613 0.133", "Si -0.442 1.089 2.975", "O -1.069 1.238 1.459", "Cl 0.992 -1.337 0.875", "O 2.585 1.324 0.091", "O 1.251 -1.579 -2.225", "O 2.221 0.959 -2.692", "H -0.322 0.815 -0.966", "H -2.155 -2.175 1.499", "H -3.729 -1.564 -0.205", "H -1.622 -2.511 -0.851", "H -0.771 -0.232 3.557", "H 1.021 1.302 2.967", "H -1.077 2.150 3.796", "H 2.490 1.274 -0.885", "H 2.108 0.526 0.407", "H 0.355 -1.731 -2.564", "H 1.144 -1.555 -1.242", "H 1.829 0.056 -2.598", "H 1.486 1.518 -2.986"], "intermediate 2": ["F 2.003 -2.667 0.737", "Si 1.249 -1.217 -0.069", "Si -0.638 -1.594 1.293", "Si 3.019 0.053 0.830", "O -1.444 -0.054 -2.428", "Cl -2.021 -1.641 -2.204", "O 0.530 0.218 -1.002", "O -2.837 1.757 -0.851", "O -0.513 2.325 0.529", "H 1.391 -1.915 -1.376", "H -1.765 -0.638 1.102", "H -1.196 -2.965 1.097", "H -0.258 -1.513 2.736", "H 2.878 1.529 0.657", "H 4.325 -0.320 0.208", "H 3.179 -0.191 2.294", "H -0.543 0.024 -1.798", "H 0.263 0.974 -0.431", "H -2.432 1.116 -1.482", "H -3.166 2.482 -1.404", "H -1.398 2.190 0.112", "H -0.625 2.047 1.450"], "intermediate 3": ["F 0.039 -1.530 3.092", "Si 0.049 -0.339 1.799", "Si -2.235 0.100 2.134", "Si 0.796 -1.964 0.272", "O -1.395 0.865 -1.653", "Cl -2.147 -0.656 -1.539", "O 0.080 1.137 0.391", "O 0.793 0.750 -3.143", "O 2.389 1.383 -1.014", "H 1.067 0.507 2.470", "H -2.831 1.117 1.229", "H -2.438 0.580 3.533", "H -3.025 -1.156 2.002", "H 2.071 -2.552 0.781", "H -0.180 -3.088 0.199", "H 1.055 -1.488 -1.110", "H -0.556 1.023 -0.423", "H 0.975 1.284 -0.015", "H 0.948 -0.171 -3.398", "H -0.069 0.738 -2.624", "H 1.902 1.172 -1.853", "H 2.712 2.289 -1.129"], "saddle 2": ["F -1.751 0.257 3.135", "Si -1.335 0.144 1.443", "Si 0.840 0.962 1.812", "Si -1.669 -2.176 1.258", "O 0.993 -1.142 -1.385", "Cl 0.427 -2.268 -2.528", "O 2.391 0.868 -2.537", "O 0.264 2.496 -1.614", "O -0.883 0.135 -0.552", "H -2.428 1.060 1.031", "H 0.832 2.448 1.940", "H 1.806 0.616 0.736", "H 1.380 0.423 3.091", "H -0.376 -2.870 1.005", "H -2.564 -2.503 0.112", "H -2.264 -2.787 2.480", "H 1.936 0.083 -2.131", "H 3.208 0.972 -2.027", "H -0.226 1.750 -1.207", "H 1.067 2.057 -1.969", "H -1.661 -0.001 -1.115", "H 0.010 -0.522 -0.977"], "saddle 3": ["F -1.406 0.219 3.099", "Si -1.158 0.008 1.314", "Si 0.843 1.227 1.569", "Si -1.224 -2.309 1.708", "O 0.905 -1.454 -1.500", "Cl 1.970 -1.844 -0.231", "O 1.709 0.811 -2.835", "O -0.625 2.060 -2.058", "O -0.969 -0.256 -0.536", "H -2.415 0.769 1.065", "H 0.569 2.557 2.194", "H 1.596 1.498 0.313", "H 1.781 0.528 2.496", "H -2.523 -2.688 2.340", "H -0.164 -2.715 2.675", "H -1.070 -3.173 0.503", "H 1.501 -0.056 -2.406", "H 1.773 0.615 -3.782", "H -0.392 2.809 -1.488", "H 0.240 1.712 -2.387", "H 0.019 -0.909 -1.010", "H -0.959 0.591 -1.042"]}, "run_times": ["search by a learned potential (OrbMol-v2) plus a model of solvation, 5 runs (11 to 22 atoms): 21 to 1,410 s each on 16 vCPUs (AMD EPYC).", "convergence of saddles, with the descents to their ends, by B3LYP-D4 in C-PCM water, in PySCF, 9 runs (22 atoms): 274 to 2,211 s each on 8 vCPUs (AMD EPYC, Intel Xeon).", "relaxation of the lowest candidates by B3LYP-D4 in C-PCM water, in PySCF, 9 runs (22 atoms): 39 to 1,687 s each on 8 vCPUs (AMD EPYC, Intel Xeon).", "vibrations by B3LYP-D4 in C-PCM water, in PySCF, 9 runs (22 atoms): 508 to 995 s each on 16 vCPUs (AMD EPYC, Intel Xeon).", "def2-TZVPD single points in PySCF, in four functionals in SMD water, and in ωB97M-V also in C-PCM and a vacuum, 19 runs (2 to 22 atoms): 9 to 843 s each on 4 vCPUs (AMD EPYC, Intel Xeon).", "relaxation of the lowest candidates by B3LYP-D4 in C-PCM water, in PySCF, 5 runs (2 to 12 atoms): 16 to 185 s each on 4 vCPUs (AMD EPYC, Intel Xeon).", "vibrations by B3LYP-D4 in C-PCM water, in PySCF, 5 runs (2 to 12 atoms): 7 to 217 s each on 4 vCPUs (AMD EPYC).", "search by a learned potential (OrbMol-v2) plus a model of solvation, 2 runs (2 to 3 atoms): 9 to 51 s each on 4 vCPUs (AMD EPYC)."]}